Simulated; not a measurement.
{"formula": "Ti3V", "space_group": "Cmcm", "property": "orbital make-up of the electronic states", "method": {"name": "r²SCAN, with Löwdin's projections of the states", "program": "our DFT code", "known_error": "In our tests on 61 crystals, our DFT code and VASP agreed within 0.05 eV on a centre and 1 point on a share nine times in ten, but another choice of orbitals often changes a share by 10 to 60% of itself, and typically moves a centre by 0.1 eV, or by 0.3 for an early metal's d and 0.7 for a metal's p."}, "notes": ["Our DFT code projects the states on free atoms' orbitals, made orthogonal by Löwdin's method, and our own script averages over energy, so counts and shares are approximate.", "A shell's centre is the mean energy of the middle 80% of its filled states, over all its element's atoms, and its marks are the means around their 10% and 90% points. Its count includes its share of the bonds, so a formally empty shell has one too.", "Energies are from the Fermi level, and states are counted down to −17 eV. A shell may have gaps between its marks, so its centre is a mean and needn't be a level. Weight in a distant band can pull a mark far out, and the centre too.", "Densities of states are of both spins, and are converged to about 5%, except beside narrow peaks and in dips. Those at the Fermi level are averaged over about 0.1 eV, so beside a steep edge they take in its tail.", "The rest of the states lies in shells that aren't named, such as most elements' outer s, or in no orbital, as between the atoms. Most metals' empty p shells aren't projected on, so their neighbours' counts and shares take in part of that weight.", "The remaining notes are on the crystal's structure and ground state.", "r²SCAN can give a metal moments that are too large, or that the real one lacks, and can choose the wrong order."], "values": {"filled_shells": {"Ti 3d": {"electrons_per_atom": 3.0, "centre_eV": -1.08, "lower_mark_eV": -2.4, "upper_mark_eV": -0.2}, "V 3d": {"electrons_per_atom": 3.9, "centre_eV": -1.34, "lower_mark_eV": -2.3, "upper_mark_eV": -0.5}}, "states_at_the_fermi_level_per_eV_per_atom": 0.95, "mean_states_per_eV_per_atom_in_ranges_from_the_fermi_level": {"−1.5 to 0 eV": 1.54, "−0.3 to 0 eV": 1.5, "0 to 0.3 eV": 0.67, "0 to 1.5 eV": 1.04}, "shares_at_the_fermi_level_percent": {"Ti 3d": 66, "V 3d": 10, "the rest": 25}, "states_at_the_fermi_level_per_eV_per_atom_of_its_element": {"Ti 3d": 0.83, "V 3d": 0.37}}, "structure": {"cell": {"a": 6.515, "b": 9.093, "c": 4.552}, "sites": [["Ti", "4c", 0, 0.1254, 0.25], ["Ti", "8g", 0.2408, 0.377, 0.25], ["V", "4c", 0, 0.6293, 0.25]], "relaxed_in": "r²SCAN", "starting_structure": "a calculated one from the Alexandria database"}, "ground_state": {"method": "r²SCAN", "program": "our DFT code", "energy_above_hull_meV_per_atom": 2, "magnetic_order": "antiferromagnetic"}, "notes_on_the_results": {"notes": ["Within 1.5 eV of the Fermi level the density of states, per eV and atom and averaged over about 0.1 eV, is highest (2.24) at −0.65 eV. It stays above half of that from −1.33 to −0.03 eV. Within 1.5 eV of the Fermi level it is lowest (0.54) at the upper end of that range."]}, "run_times": {"this_property": ["Our DFT code, r²SCAN single point with density of states (16 atoms, 192 k-points, 1,200-point k-mesh for the density of states, spin-polarised): 3.6 min on 16 vCPUs (Intel Xeon)."]}}